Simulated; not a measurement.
{"formula": "Cu2Cd3P10", "space_group": "R3m", "property": "band gap", "method": {"name": "HSE06, without phonons or spin–orbit coupling, but for the values that name the coupling", "program": "dft", "known_error": "In our tests on 80 compounds of Cu or Ag, HSE06 missed the measured gap by 0.35 eV on average, and was usually too narrow."}, "notes": ["HSE06's band edges were sought on its k-mesh, at points where the ground state's bands lie at or near their edges, and where its own levels pointed to a narrower gap. So a place that symmetry doesn't fix is usually taken from those bands, and is only rough.", "Coordinates of k are in the reciprocal axes of the conventional cell."], "values": {"band_gap_eV": 1.49, "gap_type": "indirect", "valence_top_at": "near k = (0.22, 0.22, 1.5)", "conduction_bottom_at": "zone-boundary point k = (0, 0.5, 1)", "least_direct_gap_eV": 1.66, "least_direct_gap_at": "zone-boundary point k = (0, 0.5, 1)", "band_gap_with_spin_orbit_eV": 1.47}, "structure": {"cell": {"a": 7.436, "c": 18.166}, "sites": [["Cu", "3a", 0, 0, 0], ["Cu", "3a", 0, 0, 0.3834], ["Cd", "9b", 0.1265, 0.8735, 0.8541], ["P", "3a", 0, 0, 0.5119], ["P", "9b", 0.1663, 0.8337, 0.7111], ["P", "9b", 0.1713, 0.8287, 0.342], ["P", "9b", 0.1744, 0.8256, 0.2215]], "relaxed_in": "r²SCAN", "starting_structure": "a calculated one from the Materials Project"}, "ground_state": {"method": "r²SCAN", "program": "dft", "energy_above_hull_meV_per_atom": 1, "band_gap_eV": 1.13, "magnetic_order": "none"}, "notes_on_the_results": {"notes": ["The gap with spin–orbit coupling is HSE06's, less the 0.02 eV that the coupling takes from the gap in r²SCAN on this structure."]}, "run_times": {"this_property": ["HSE06 single point with band energies (15 atoms, 4×4×4 k-mesh, bands at 2 k-points): 48 s on 16 vCPUs (AMD EPYC).", "r²SCAN+SOC single point with band energies (15 atoms, 3×3×3 k-mesh, with a search for the band edges over many further k-points): 37 s on 16 vCPUs (AMD EPYC).", "Together these used 23 vCPU-minutes.", "Of these, the runs added for a study of the band edges with spin–orbit coupling (methods run: r²SCAN+SOC) used 9.9 vCPU-minutes.", "A calculation may also rest on runs that weren't added for it."]}}